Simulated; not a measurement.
{"formula": "MgVF6", "space_group": "P-1", "property": "infrared spectrum", "method": {"name": "r²SCAN+U (U = 1 eV on V), from the harmonic vibrations at Γ and the Born charges, with those charges from Berry phases, and with the electronic permittivity in HSE06", "program": "dft", "known_error": "In our tests of r²SCAN on 200 measured infrared and Raman lines of 41 crystals, half of the frequencies were within 1.6% and nine in ten within 7%, soft ones worst, but no intensity was compared with a measurement; none of those tests was on a magnet."}, "notes": ["In our tests HSE06's electronic permittivity was 5% below the measured one in MnO, and 7 to 25% below PBEsol+U's in four oxides.", "By symmetry, the optical modes are 9Ag, seen in Raman spectra alone; and 12Au, seen in infrared spectra alone.", "Only a few kinds of bond are examined in naming a mode's motion, so it may also stretch others.", "The lines are at their harmonic, transverse frequencies. Stability away from Γ wasn't calculated. Intensities are areas, averaged over directions and for a mole of the formula as it's written. A relative one has the largest as 100, and is null where symmetry forbids the line. Only the main shares of the kinetic energy are given.", "The remaining notes are on the crystal's structure and ground state.", "In our tests on five chlorides and bromides, the gap in r²SCAN with a U was up to 1.5 eV too narrow. We have tested no fluoride, whose gap may be several eV too narrow.", "r²SCAN+U can choose the wrong magnetic order, or give one to a crystal that really has none.", "A U can give moments to a compound with one d electron that really has none, as it does the metal SrVO₃, and VO₂, whose ions really pair.", "With a U, an order of the d orbitals can distort a crystal far more than it really does."], "caution": "Some of these results are doubtful; see the notes after them.", "structure": {"cell": {"a": 5.068, "b": 5.091, "c": 5.312, "alpha": 62.1, "beta": 61.61, "gamma": 60.46}, "sites": [["Mg", "1a", 0, 0, 0], ["V", "1h", 0.5, 0.5, 0.5], ["F", "2i", 0.1528, 0.7409, 0.7437], ["F", "2i", 0.2662, 0.6446, 0.2533], ["F", "2i", 0.3612, 0.1617, 0.7358]], "relaxed_in": "r²SCAN+U (U = 1 eV on V)", "starting_structure": "a calculated one from the Materials Project"}, "values": {"infrared_active_lines": 12, "strongest_line_cm-1": 595, "its_intensity_km_per_mol": 737, "total_intensity_km_per_mol": 3437, "highest_polar_longitudinal_frequency_cm-1": 751, "lines": [{"frequency_cm-1": 98, "symmetry": "Ag", "relative_intensity": null, "raman_active": true, "kinetic_energy": "F 100%"}, {"frequency_cm-1": 108, "symmetry": "Ag", "relative_intensity": null, "raman_active": true, "kinetic_energy": "F 100%"}, {"frequency_cm-1": 169, "symmetry": "Ag", "relative_intensity": null, "raman_active": true, "kinetic_energy": "F 100%"}, {"frequency_cm-1": 176, "symmetry": "Au", "relative_intensity": 3, "raman_active": false, "kinetic_energy": "F 97%"}, {"frequency_cm-1": 181, "symmetry": "Au", "relative_intensity": 11, "raman_active": false, "kinetic_energy": "F 91%"}, {"frequency_cm-1": 206, "symmetry": "Au", "relative_intensity": 6, "raman_active": false, "kinetic_energy": "F 89%"}, {"frequency_cm-1": 261, "symmetry": "Au", "relative_intensity": 40, "raman_active": false, "kinetic_energy": "F 54%, Mg 30%, V 15%"}, {"frequency_cm-1": 267, "symmetry": "Au", "relative_intensity": 29, "raman_active": false, "kinetic_energy": "F 55%, Mg 29%, V 16%"}, {"frequency_cm-1": 275, "symmetry": "Au", "relative_intensity": 29, "raman_active": false, "kinetic_energy": "F 58%, Mg 25%, V 17%"}, {"frequency_cm-1": 284, "symmetry": "Ag", "relative_intensity": null, "raman_active": true, "kinetic_energy": "F 100%"}, {"frequency_cm-1": 295, "symmetry": "Ag", "relative_intensity": null, "raman_active": true, "kinetic_energy": "F 100%"}, {"frequency_cm-1": 304, "symmetry": "Ag", "relative_intensity": null, "raman_active": true, "kinetic_energy": "F 100%"}, {"frequency_cm-1": 317, "symmetry": "Ag", "relative_intensity": null, "raman_active": true, "kinetic_energy": "F 100%"}, {"frequency_cm-1": 398, "symmetry": "Au", "relative_intensity": 18, "raman_active": false, "kinetic_energy": "Mg 55%, F 26%, V 19%"}, {"frequency_cm-1": 399, "symmetry": "Au", "relative_intensity": 18, "raman_active": false, "kinetic_energy": "Mg 50%, F 31%, V 19%"}, {"frequency_cm-1": 426, "symmetry": "Au", "relative_intensity": 16, "raman_active": false, "kinetic_energy": "Mg 54%, F 26%, V 20%"}, {"frequency_cm-1": 505, "symmetry": "Ag", "relative_intensity": null, "raman_active": true, "kinetic_energy": "F 100%", "motion": "stretches V–F"}, {"frequency_cm-1": 572, "symmetry": "Au", "relative_intensity": 97, "raman_active": false, "kinetic_energy": "F 64%, V 36%", "motion": "stretches V–F"}, {"frequency_cm-1": 575, "symmetry": "Au", "relative_intensity": 99, "raman_active": false, "kinetic_energy": "F 65%, V 35%", "motion": "stretches V–F"}, {"frequency_cm-1": 595, "symmetry": "Au", "relative_intensity": 100, "raman_active": false, "kinetic_energy": "F 61%, V 38%", "motion": "stretches V–F"}, {"frequency_cm-1": 661, "symmetry": "Ag", "relative_intensity": null, "raman_active": true, "kinetic_energy": "F 100%", "motion": "stretches V–F"}]}, "ground_state": {"method": "r²SCAN+U", "program": "dft", "energy_above_hull_meV_per_atom": 0, "magnetic_order": "ferromagnetic", "kind_of_order_is_decided_in_this_method": false}, "notes_on_the_results": {"notes": ["The second strongest line, at 575 cm⁻¹, is 99% as strong as the strongest, so a small error could make them change places.", "The Born charges, as means over directions and each element's atoms, are 2.50 for Mg, 4.25 for V and −1.12 for F. A line's dipole needn't follow from the mean Born charges, since their principal values run from −2.16 to −0.59 for F.", "The remaining notes are on the crystal's structure and ground state.", "The crystal's relaxation began in space group R-3 with 8 atoms in the primitive cell, and didn't keep that symmetry.", "The magnetic order is undecided, since the lowest states are too close to rank with confidence.", "The gap depends on the order: in r²SCAN+U and on the same k-points, another state, with opposed spins and no net moment, has a gap that is 0.06 eV wider."]}, "run_times": {"this_property": ["r²SCAN+U finite-difference Γ-point phonons with their ground state (8 atoms, 6×6×6 k-mesh, spin-polarised): 2.5 min on 16 vCPUs (AMD EPYC).", "r²SCAN+U single point with Berry-phase polarisation, 25 runs (8 atoms, 448 k-points, spin-polarised): 9 to 52 s each on 16 vCPUs, summing to 8.9 min.", "HSE06 single point (8 atoms, 100 k-points, spin-polarised): 2.8 min on 16 vCPUs (AMD EPYC).", "HSE06 DFPT permittivity and Born charges with their ground state (8 atoms, 100 k-points, further k-points of its own for the field's response, spin-polarised): 4.4 min on 16 vCPUs (AMD EPYC).", "Together these used 5.0 vCPU-hours."]}}